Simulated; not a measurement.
{"formula": "Ca3Y2ScSe6", "space_group": "C2/m", "property": "orbital make-up of the electronic states", "method": {"name": "r²SCAN, with Löwdin's projections of the states", "program": "our DFT code", "known_error": "In our tests on 61 crystals, our DFT code and VASP agreed within 0.05 eV on a centre and 1 point on a share nine times in ten, but another choice of orbitals often changes a share by 10 to 60% of itself, and typically moves a centre by 0.1 eV, or by 0.3 for an early metal's d and 0.7 for a metal's p."}, "notes": ["Our DFT code projects the states on free atoms' orbitals, made orthogonal by Löwdin's method, and our own script averages over energy, so counts and shares are approximate.", "A shell's centre is the mean energy of the middle 80% of its filled states, over all its element's atoms, and its marks are the means around their 10% and 90% points. Its count includes its share of the bonds, so a formally empty shell has one too.", "Energies are from the Fermi level, and states are counted down to −17 eV. A shell may have gaps between its marks, so its centre is a mean and needn't be a level. Weight in a distant band can pull a mark far out, and the centre too.", "Densities of states are of both spins, and are converged to about 5%, except beside narrow peaks and in dips. Those at the Fermi level are averaged over about 0.1 eV, so beside a steep edge they take in its tail.", "The rest of the states lies in shells that aren't named, such as most elements' outer s, or in no orbital, as between the atoms. Most metals' empty p shells aren't projected on, so their neighbours' counts and shares take in part of that weight.", "The empty d shell of Ca is projected on for the shares, and not for the counts.", "The d shells of Ca, Y and Sc are wide enough to take in part of the neighbours' states, so their weight in the filled states and at the Fermi level can be too high.", "These states are calculated without spin–orbit coupling, which would split Se 4p."], "values": {"filled_shells": {"Y 4d": {"electrons_per_atom": 2.2, "centre_eV": null, "lower_mark_eV": null, "upper_mark_eV": -0.2}, "Sc 3d": {"electrons_per_atom": 1.9, "centre_eV": -2.93, "lower_mark_eV": null, "upper_mark_eV": -0.1}, "Se 4p": {"electrons_per_atom": 5.0, "centre_eV": -4.83, "lower_mark_eV": -6.0, "upper_mark_eV": -3.9}}, "states_at_the_fermi_level_per_eV_per_atom": 0.41, "mean_states_per_eV_per_atom_in_ranges_from_the_fermi_level": {"−1.5 to 0 eV": 0.17, "−0.3 to 0 eV": 0.36, "0 to 0.3 eV": 0.43, "0 to 1.5 eV": 0.66}, "shares_at_the_fermi_level_percent": {"Y 4d": 37, "Sc 3d": 33, "Ca 3d": 17, "Se 4p": 7, "the rest": 7}, "states_at_the_fermi_level_per_eV_per_atom_of_its_element": {"Ca 3d": 0.27, "Y 4d": 0.9, "Sc 3d": 1.62, "Se 4p": 0.057}}, "structure": {"cell": {"a": 17.895, "b": 4.064, "c": 8.224, "beta": 104.28}, "sites": [["Ca", "2a", 0, 0, 0], ["Ca", "4i", 0.3327, 0, 0.6657], ["Y", "4i", 0.335, 0, 0.1693], ["Sc", "2c", 0, 0, 0.5], ["Se", "4i", 0.1621, 0, 0.5826], ["Se", "4i", 0.1677, 0, 0.0814], ["Se", "4i", 0.4999, 0, 0.7375]], "relaxed_in": "r²SCAN", "starting_structure": "a calculated one from the Alexandria database"}, "ground_state": {"method": "r²SCAN", "program": "our DFT code", "energy_above_hull_meV_per_atom": 33, "magnetic_order": "none"}, "notes_on_the_results": {"notes": ["Part of Y 4d lies far down, among the s bands, which pull its lower mark down to −11.5 eV, and can pull its centre too, which comes out at −4.12 eV, so neither is given as a value.", "Part of Sc 3d lies far down, among the s bands, which pull its lower mark down to −8.2 eV, so that isn't given as a value.", "Within 1.5 eV of the Fermi level the density of states, per eV and atom and averaged over about 0.1 eV, is highest (0.97) at the upper end of that range. Unaveraged, it is under 0.002, as in a gap or a very light band, from about −3.07 to −1.27 eV."]}, "run_times": {"this_property": ["Our DFT code, r²SCAN single point with density of states, 2 runs (12 atoms, 405 k-points, 2,601-point k-mesh for the density of states): 2.0 min each on 16 vCPUs (AMD EPYC).", "Of these, the runs added for the analysis of the shells (methods run: r²SCAN) used 33 vCPU-minutes.", "Of these, the runs added for the analysis of the Fermi level (methods run: r²SCAN) used 32 vCPU-minutes.", "A calculation may also rest on runs that weren't added for it."]}}